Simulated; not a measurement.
{"formula": "HfZrTiNi3PdAs4", "space_group": "Pm", "property": "electric field gradients and quadrupole couplings", "method": {"name": "r²SCAN", "program": "our DFT code", "known_error": "In our tests on 74 crystals, 83 quadrupole couplings of various elements lay typically 10% from the measured ones, and within 25% four times in five, though small ones can be far off."}, "notes": ["The gradients are for atoms at rest. Vzz is the tensor's principal value of largest size. A coupling is the size of eQVzz/h, for the isotope's tabulated quadrupole moment Q (Stone, IAEA, INDC(NDS)-0833, 2021). A site's number counts its element's sites in the structure's order.", "Spin–orbit coupling is left out, which can move the gradients at and beside Hf. In our tests it moved some heavy elements' by next to nothing, and Bi's in Bi₂Se₃ by over half."], "caution": "Some of these results are doubtful; see the notes after them.", "structure": {"cell": {"a": 6.479, "b": 3.787, "c": 7.184, "beta": 90.99}, "sites": [["Hf", "1a", 0, 0, 0], ["Zr", "1a", 0.4941, 0, 0.8497], ["Ti", "1b", 0.9403, 0.5, 0.3757], ["Ni", "1a", 0.0769, 0, 0.6267], ["Ni", "1a", 0.6162, 0, 0.2352], ["Ni", "1b", 0.8319, 0.5, 0.7409], ["Pd", "1b", 0.3192, 0.5, 0.1282], ["As", "1a", 0.2216, 0, 0.3331], ["As", "1a", 0.7125, 0, 0.5476], ["As", "1b", 0.2059, 0.5, 0.7765], ["As", "1b", 0.7142, 0.5, 0.0629]], "relaxed_in": "r²SCAN", "starting_structure": "a calculated one from the Open Quantum Materials Database"}, "values": {"sites": {"Hf": {"Vzz_1e21_V_per_m2": -8.7, "asymmetry": 0.01, "isotope": "177Hf", "quadrupole_coupling_size_MHz": 709, "highest_NQR_line_MHz": 152}, "Zr": {"Vzz_1e21_V_per_m2": -4.24, "asymmetry": 0.24, "isotope": "91Zr", "quadrupole_coupling_size_MHz": 18.0, "highest_NQR_line_MHz": 5.35}, "Ti": {"Vzz_1e21_V_per_m2": 3.12, "asymmetry": 0.9, "isotope": "49Ti", "quadrupole_coupling_size_MHz": 18.6, "highest_NQR_line_MHz": 3.65}, "Ni1": {"Vzz_1e21_V_per_m2": -1.77, "asymmetry": 0.45, "isotope": "61Ni", "quadrupole_coupling_size_MHz": 6.92, "highest_NQR_line_MHz": 3.58}, "Ni2": {"Vzz_1e21_V_per_m2": -0.95, "asymmetry": 0.29, "isotope": "61Ni", "quadrupole_coupling_size_MHz": 3.72, "highest_NQR_line_MHz": 1.89}, "Ni3": {"Vzz_1e21_V_per_m2": 4.11, "asymmetry": 0.18, "isotope": "61Ni", "quadrupole_coupling_size_MHz": 16.1, "highest_NQR_line_MHz": 8.09}, "Pd": {"Vzz_1e21_V_per_m2": null}, "As1": {"Vzz_1e21_V_per_m2": 2.02, "asymmetry": 0.29, "Vzz_axis": "at 55° to its shortest bond (to Ni)", "isotope": "75As", "quadrupole_coupling_size_MHz": 15.2, "highest_NQR_line_MHz": 7.7}, "As2": {"Vzz_1e21_V_per_m2": -14.2, "asymmetry": 0.38, "Vzz_axis": "at 52° to its shortest bond (to Ni)", "isotope": "75As", "quadrupole_coupling_size_MHz": 106, "highest_NQR_line_MHz": 54.5}, "As3": {"Vzz_1e21_V_per_m2": 11.7, "asymmetry": 0.0, "Vzz_axis": "at 58° to its shortest bond (to Ni)", "isotope": "75As", "quadrupole_coupling_size_MHz": 88.3, "highest_NQR_line_MHz": 44.2}, "As4": {"Vzz_1e21_V_per_m2": 5.38, "asymmetry": 0.52, "Vzz_axis": "towards a neighbouring Ni", "isotope": "75As", "quadrupole_coupling_size_MHz": 40.5, "highest_NQR_line_MHz": 21.1}}}, "ground_state": {"method": "r²SCAN", "program": "our DFT code", "energy_above_hull_meV_per_atom": 39, "magnetic_order": "none"}, "notes_on_the_results": {"notes": ["In 10²¹ V/m², Vzz comes out as +1.88 (asymmetry 0.10) at Pd. That isn't given as a value, since it's what is left of large parts that cancel, on which our codes have disagreed.", "By Löwdin's projections, As2's p orbital along the axis of Vzz holds 1.37 electrons, and the two across it 1.26 each on average; As3's p orbital along the axis of Vzz holds 1.23 electrons, and the two across it 1.32 each on average; As4's p orbital along the axis of Vzz holds 1.30 electrons, and the two across it 1.32 each on average. These counts move charge from anions to cations, so they compare only between sites with like neighbours, and to about 0.03 electron. In our tests an imbalance of under 0.2 electron followed the gradient poorly.", "The gradient at Ni1, Ni2 and Ni3 is less sure than the known error says. In our repeats of gradients over 0.3 × 10²¹ V/m² that passed our other checks, our DFT code's and VASP's sizes differed by over a quarter at 17 of 48 sites of Ni and 12 of 44 of Ir, against 4% of all others.", "At Hf, Zr, Ti, Ni1, Ni2 and Ni3, a coarser mesh of k-points may change the gradient by up to a quarter, or by 0.04 × 10²¹ V/m² where it is small.", "Where the asymmetry is near 1, Vzz's sign and axis say little."]}, "run_times": {"this_property": ["Our DFT code, r²SCAN single point with electric field gradients, 2 runs (11 atoms): 47 s (504 k-points) and 73 s (1,008 k-points) on 16 vCPUs (Intel Xeon).", "Our DFT code, r²SCAN single point (11 atoms, 504 k-points): 1.7 min on 16 vCPUs (Intel Xeon).", "Together these used 59 vCPU-minutes."]}}